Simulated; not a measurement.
{"title": "NH₃(g) → NH₂* + H*, at two bonded surface atoms (bare Ga and bare N) on Al₀.₂₅Ga₀.₇₅N(10-10)", "sort": "dissociative adsorption", "process": "epitaxy on Al₀.₂₅Ga₀.₇₅N from the vapour, or its doping, pretreatment or contamination", "equation": "NH₃(g) → NH₂* + H*", "surface": "Al₀.₂₅Ga₀.₇₅N(10-10): the unreconstructed m-plane. It is clean. The site is two bonded surface atoms (Ga and N), which are bare. In the equation, * marks a group on the surface.", "molecules": ["ammonia"], "series": [{"series": "dissociative adsorption, as the crystal changes (reaction: NH₃(g) → NH₂* + H*; face: (10-10); cover of the other sites: none; site: two bonded surface atoms)", "what_changes": "the crystal", "here": "Al₀.₂₅Ga₀.₇₅N, at two bonded surface atoms (bare Ga and bare N)"}, {"series": "dissociative adsorption, as the reaction changes (crystal: Al₀.₂₅Ga₀.₇₅N; face: (10-10); cover of the other sites: none; at two bonded surface atoms (bare Ga and bare N))", "what_changes": "the reaction", "here": "NH₃(g) → NH₂* + H*"}], "method": {"slab": "The slab has 6 atomic layers, and was built at the weighted mean of the r²SCAN+rVV10 lattice constants of GaN and AlN. Its atoms are in one fixed random arrangement, apart from the site's, and other arrangements would give other values. Its lowest two layers are held, as is the underside's ending of H. The top's reconstruction and cover were chosen, and weren't tested against others. For this record DFT relaxed all but the 48 held atoms of the slab's 112 (Al₁₁Ga₃₇N₄₈H₁₆), in a periodic cell of 12.63 by 10.25 Å at 90° (1.29 nm²) that is 22.5 Å high.", "dft": "Plane-wave PAW DFT in our DFT code, with a cutoff of 510 eV (around which the plane waves fade out), a 2×2 mesh of k-points shifted from Γ by 0.5 and 0.5 of a step, Gaussian smearing of 0.02 eV and a dipole correction. Each gas is one molecule in a box, at the same cutoff. Structures were converged on r²SCAN+rVV10's own forces, to 0.03 eV/Å unless a doubt says otherwise, by our optimiser, in which a learned potential only chooses the next point. Each energy is then a single point with a search for lower electronic states, magnetic ones included. The values in HSE06-D3(BJ), rev-vdW-DF2, RPBE and ωB97M-V are such single points on r²SCAN+rVV10's structures, and not those methods' own minima or saddles. RPBE has no dispersion term, so can put a state that dispersion binds, as it does a large adsorbed molecule, far too high.", "search": "Paths were searched with the potential PET-MAD (PET-MAD-S 1.6, learned from r²SCAN without spin), with D3(BJ) added. From 2 choices of reacting atoms it relaxed 99 poses with the bonds half made, tried to climb from 10 of them to saddles, and drove the bonds from 10 other starts, and found 13 paths, repeats included. The choices were of these sorts: NH₂ goes to the Ga atom and H to the N atom; NH₂ goes to the N atom and H to the Ga atom. 2 of the lowest paths were then tried in DFT. The record gives one that runs downhill from the gas if there is one, and otherwise the lowest, preferring those without side reactions. Each saddle has a negative curvature in DFT, and was followed down on both sides. A lower path, or another reaction altogether, may exist. Any barrier between the gas and the path's start wasn't searched for in DFT.", "zero_point_terms": "They are harmonic, from the vibrations of 10 atoms at and around the reacting bonds, with all the others held. Each is for r²SCAN+rVV10's own states, and needn't suit a method whose value is between others.", "warnings": "The optimiser's points go through the program's interface for dynamics, which can warn of a trajectory's energy whenever the search jumps to an unrelated structure. A real change of electronic state at a given structure shows against its single point, and is then listed as a doubt."}, "known_errors": ["This sort of step missed our check against measurements. Against 3 measured activation energies of hydrides' and HCl's sticking on Si(001) and Ge(001), with zero-point terms added and the lowest of our mechanisms for each, r²SCAN+rVV10 was off by 0.33 eV on average (98% of their mean size), and too low in each. On the same structures the error was 0.26 eV (77%) in HSE06-D3(BJ), 0.21 eV (62%) in rev-vdW-DF2, 0.19 eV (57%) in RPBE. An apparent activation energy of sticking is only a rough measure of the saddle's energy from the gas.", "In 94 random steps of this kind, a second search with two to four times the tries found a path more than 0.1 eV lower, or one with no barrier, in 6, where barriers averaged 1.0 eV. Six slower ones hadn't ended, and neither search can find a mechanism that wasn't among its routes.", "On our structures, mostly of non-metals, VASP's single points repeated 133 of r²SCAN+rVV10's barriers to 0.008 eV on average (1% of their mean size), and 159 reaction energies to 0.012 eV (1%). A finer k-mesh moved such values by under 0.01 eV on average (under 1%), and by 0.17 eV at most.", "Energies are electronic ones, extrapolated to no smearing, with no zero-point, thermal or entropy terms and no spin–orbit coupling. They hold for this slab and coverage, and the slab's size wasn't varied for this case."], "doubts": ["Some of these results are doubtful; see the notes after them."], "reacting_bonds": {"site_and_mechanism": "NH₂ goes to the Ga atom and H to the N atom", "bonds_to_form": ["N113–Ga2", "H114–N6"], "bonds_to_break": ["N113–H114"]}, "outcome": "One saddle was found on the path.", "values": [{"quantity": "barrier", "definition": "The energy of the saddle less that of the adsorbed complex. The path itself starts 0.35 eV above the latter, and no barrier between those two was calculated.", "eV": {"r²SCAN+rVV10": 1.18, "HSE06-D3(BJ)": 1.17, "rev-vdW-DF2": 1.17, "RPBE": 1.15, "ωB97M-V": 1.24}, "agreement": "The slab's 4 methods with dispersion span 0.07 eV, or 6% of r²SCAN+rVV10's value.", "zero_point_term_to_add_eV": {"r²SCAN+rVV10": -0.15}}, {"quantity": "saddle's energy from the gas", "definition": "The energy of the saddle less that of the reactants apart. It's negative where the saddle lies below the gas's level.", "eV": {"r²SCAN+rVV10": -0.83, "HSE06-D3(BJ)": -0.82, "rev-vdW-DF2": -0.7, "RPBE": -0.26, "ωB97M-V": -0.71}, "agreement": "The slab's 4 methods with dispersion agree on the sign, and span 0.13 eV, or 16% of r²SCAN+rVV10's value. RPBE, without dispersion, has the same sign as r²SCAN+rVV10.", "zero_point_term_to_add_eV": {"r²SCAN+rVV10": -0.03}}, {"quantity": "reverse barrier", "definition": "The energy of the saddle less that of the path's end.", "eV": {"r²SCAN+rVV10": 1.31, "HSE06-D3(BJ)": 1.34, "rev-vdW-DF2": 1.24, "RPBE": 1.28, "ωB97M-V": 1.48}, "agreement": "The slab's 4 methods with dispersion span 0.24 eV, or 18% of r²SCAN+rVV10's value.", "zero_point_term_to_add_eV": {"r²SCAN+rVV10": -0.1}}, {"quantity": "adsorption energy", "definition": "The energy of the adsorbed complex less that of the reactants apart. It's negative where the gas binds, before it reacts. Only places near the reacting sites were searched.", "eV": {"r²SCAN+rVV10": -2.02, "HSE06-D3(BJ)": -1.99, "rev-vdW-DF2": -1.87, "RPBE": -1.41, "ωB97M-V": -1.94}, "agreement": "The slab's 4 methods with dispersion agree on the sign, and span 0.15 eV, or 7% of r²SCAN+rVV10's value. RPBE, without dispersion, has the same sign as r²SCAN+rVV10.", "zero_point_term_to_add_eV": {"r²SCAN+rVV10": 0.12}}, {"quantity": "reaction energy", "definition": "The energy of the path's end less that of the reactants apart. It's negative where the step releases energy. The product is the minimum in which this path ends, and may not be the lowest.", "eV": {"r²SCAN+rVV10": -2.15, "HSE06-D3(BJ)": -2.16, "rev-vdW-DF2": -1.94, "RPBE": -1.54, "ωB97M-V": -2.19}, "agreement": "The slab's 4 methods with dispersion agree on the sign, and span 0.25 eV, or 12% of r²SCAN+rVV10's value. RPBE, without dispersion, has the same sign as r²SCAN+rVV10.", "zero_point_term_to_add_eV": {"r²SCAN+rVV10": 0.08}}, {"quantity": "reaction energy to the lowest product found", "definition": "The same equation's energy, to the lowest product found, which DFT relaxed from a like state that this or another case had reached on the same face. This case's series take this value. In it Ga2 is bonded to N22, N6, N23 and N113; N6 is bonded to H114, Al27, Ga2 and Ga26; N113 is bonded to H116, H115, Ga2 and Ga1; H114 is bonded to N6.", "eV": {"r²SCAN+rVV10": -2.32, "HSE06-D3(BJ)": -2.29, "rev-vdW-DF2": -2.15, "RPBE": -1.69, "ωB97M-V": -2.33}, "agreement": "The slab's 4 methods with dispersion agree on the sign, and span 0.18 eV, or 8% of r²SCAN+rVV10's value. RPBE, without dispersion, has the same sign as r²SCAN+rVV10."}], "rate_constants": {"about": "log₁₀ of rates in s⁻¹ over one saddle at one site, by harmonic transition-state theory. Each takes its method's energies, and r²SCAN+rVV10's quantum vibrations of the atoms that the zero-point terms cover, with those under 50 cm⁻¹ raised to that. The spread is that of the methods with dispersion. It isn't the whole error, since tunnelling, other paths, anharmonic motion and the other atoms' entropy are left out. None is given where a barrier is too low for the theory, or from a molecule that the method binds by under 3kT. They haven't been checked against measurements, and aren't rates of growth or etching.", "tables": [{"of": "From the adsorbed complex over the saddle. The molecule can desorb instead, so this doesn't rank gases by how readily they react.", "rates": [{"celsius": 700, "log10_per_second": {"r²SCAN+rVV10": 7.8, "HSE06-D3(BJ)": 7.8, "rev-vdW-DF2": 7.8, "RPBE": 7.9, "ωB97M-V": 7.5}, "spread_in_decades": 0.3}, {"celsius": 900, "log10_per_second": {"r²SCAN+rVV10": 8.7, "HSE06-D3(BJ)": 8.8, "rev-vdW-DF2": 8.8, "RPBE": 8.9, "ωB97M-V": 8.5}, "spread_in_decades": 0.3}, {"celsius": 1100, "log10_per_second": {"r²SCAN+rVV10": 9.4, "HSE06-D3(BJ)": 9.5, "rev-vdW-DF2": 9.5, "RPBE": 9.5, "ωB97M-V": 9.2}, "spread_in_decades": 0.3}]}, {"of": "Backwards from the path's end over the saddle.", "rates": [{"celsius": 700, "log10_per_second": {"r²SCAN+rVV10": 6.5, "HSE06-D3(BJ)": 6.3, "rev-vdW-DF2": 6.8, "RPBE": 6.7, "ωB97M-V": 5.6}, "spread_in_decades": 1.2}, {"celsius": 900, "log10_per_second": {"r²SCAN+rVV10": 7.6, "HSE06-D3(BJ)": 7.4, "rev-vdW-DF2": 7.9, "RPBE": 7.7, "ωB97M-V": 6.8}, "spread_in_decades": 1.1}, {"celsius": 1100, "log10_per_second": {"r²SCAN+rVV10": 8.3, "HSE06-D3(BJ)": 8.2, "rev-vdW-DF2": 8.6, "RPBE": 8.5, "ωB97M-V": 7.7}, "spread_in_decades": 0.9}]}]}, "states": {"about": "All of these are r²SCAN+rVV10's, unless a key names another method. An atom's number is its place in the cell, and a bonded neighbour is any atom within about 1.3 times the sum of the covalent radii, which at a saddle can be a mere contact. Energies count from the surface before the step, with any arriving gas far away. An imaginary wavenumber is from DFT's curvature along a direction that the optimiser's model gave, so its size is a lower limit. Stiff vibrations are the harmonic ones above 1300 cm⁻¹, of the atoms around the reacting bonds alone. A slab's gap and edges are those of the whole thin slab at its k-points, surface states and underside included, so they aren't the material's own. Those points omit Γ, so they can overstate even the slab's gap, and serve only to compare states. Where a molecule has no bound empty level, its LUMO is a state of its box. The dipole is the whole cell's, and is positive where its positive end is on top.", "in_order": [{"state": "the surface before the step", "is": "a minimum", "bonded_neighbours_Å": {"Ga2": "N6 1.80, N23 1.90, N22 1.90", "N6": "Ga2 1.80, Ga26 1.88, Al27 1.83"}, "bader_charges_e": {"Ga2": 1.55, "N6": -1.82}, "gap_eV": {"r²SCAN+rVV10": 2.8, "HSE06-D3(BJ)": 3.61}, "band_edges_from_the_vacuum_eV": {"r²SCAN+rVV10": {"highest_filled": -5.89, "lowest_empty": -3.09}, "HSE06-D3(BJ)": {"highest_filled": -6.3, "lowest_empty": -2.68}}, "dipole_e_Å": 0.32}, {"state": "the arriving gas", "is": "a molecule of NH₃", "lengths_Å": {"N113–H114": 1.01}, "stiff_vibrations_per_cm": [1670, 1671, 3473, 3592, 3595], "bonded_neighbours_Å": {"N113": "H114 1.01, H115 1.01, H116 1.01", "H114": "N113 1.01"}, "bader_charges_e": {"N113": -1.05, "H114": 0.35}, "homo_lumo_gap_eV": {"r²SCAN+rVV10": 6.23, "HSE06-D3(BJ)": 6.76}}, {"state": "the adsorbed complex", "is": "a minimum off the path, the lowest that was found with the gas whole, which may lie at another site", "energy_eV": -2.02, "lengths_Å": {"N113–H114": 1.02, "N113–Al11": 1.98, "H115–Al11": 2.44}, "stiff_vibrations_per_cm": [1309, 1625, 1660, 2889, 3488, 3556], "bonded_neighbours_Å": {"Al11": "N15 1.79, N31 1.89, N32 1.89, N113 1.98", "N113": "H116 1.02, H114 1.02, H115 1.05, Al11 1.98", "H114": "N113 1.02", "H115": "N113 1.05"}, "bader_charges_e": {"Al11": 2.5, "N113": -1.32, "H114": 0.4, "H115": 0.48, "sum over the atoms from the gas": -0.03}, "gap_eV": {"r²SCAN+rVV10": 2.61, "HSE06-D3(BJ)": 3.44}, "dipole_e_Å": 0.8, "other_bonds_since_the_reactants": "Al11–N113 formed"}, {"state": "the path's start", "is": "a minimum", "energy_eV": -1.67, "lengths_Å": {"N113–Ga2": 2.04, "H114–N6": 3.62, "N113–H114": 1.01}}, {"state": "the saddle", "is": "a saddle", "energy_eV": -0.83, "lengths_Å": {"N113–Ga2": 1.98, "H114–N6": 1.4, "N113–H114": 1.27}, "angles_deg": {"H114–N113–Ga2": 72, "N113–H114–N6": 138}, "imaginary_wavenumber_per_cm": 1376, "stiff_vibrations_per_cm": [1511, 1520, 1730, 3490, 3587], "bonded_neighbours_Å": {"Ga2": "N23 1.92, N22 1.92, N6 1.93, N113 1.98, H114 1.99", "N6": "Al27 1.83, Ga26 1.88, Ga2 1.93", "N113": "H115 1.01, H116 1.01, H114 1.27, Ga2 1.98", "H114": "N113 1.27, Ga2 1.99"}, "bader_charges_e": {"Ga2": 1.68, "N6": -1.87, "N113": -1.25, "H114": 0.5, "sum over the atoms from the gas": 0.01}, "gap_eV": {"r²SCAN+rVV10": 2.83, "HSE06-D3(BJ)": 3.64}, "dipole_e_Å": 0.63}, {"state": "the path's end", "is": "a minimum", "energy_eV": -2.15, "lengths_Å": {"N113–Ga2": 1.85, "H114–N6": 1.02, "N113–H114": 2.89}, "stiff_vibrations_per_cm": [1556, 3446, 3498, 3593], "bonded_neighbours_Å": {"Ga2": "N113 1.85, N23 1.95, N6 1.97, N22 1.97", "N6": "H114 1.02, Al27 1.88, Ga26 1.93, Ga2 1.97", "N113": "H116 1.01, H115 1.01, Ga2 1.85", "H114": "N6 1.02"}, "bader_charges_e": {"Ga2": 1.7, "N6": -1.67, "N113": -1.3, "H114": 0.36, "sum over the atoms from the gas": -0.21}, "gap_eV": {"r²SCAN+rVV10": 2.8, "HSE06-D3(BJ)": 3.62}, "dipole_e_Å": 0.38}]}, "structures": {"about": "Positions in Å of the reacting groups and the atoms that hold them, with the vacuum along +z. The slab is periodic in its plane, so two bonded atoms may be printed a cell apart. The minima and saddles are r²SCAN+rVV10's.", "the path's start": "Ga2 4.75 2.65 13.81; N6 4.79 4.49 13.84; N22 3.18 1.92 12.91; N23 6.31 1.84 12.96; Ga26 3.20 5.06 13.06; Al27 6.30 5.08 13.01; N113 4.70 1.63 15.58; H114 5.49 1.83 16.19; H115 4.75 0.63 15.26; H116 3.85 1.77 16.12", "the saddle": "Ga2 4.75 2.57 13.78; N6 4.79 4.50 13.82; N22 3.17 1.91 12.91; N23 6.32 1.84 12.95; Ga26 3.19 5.07 13.04; Al27 6.31 5.09 13.00; N113 4.72 2.89 15.73; H114 4.76 4.02 15.14; H115 5.52 2.63 16.29; H116 3.88 2.69 16.25", "the path's end": "Ga2 4.76 2.51 13.95; N6 4.79 4.47 13.80; N22 3.19 1.94 12.91; N23 6.30 1.86 12.93; Ga26 3.14 5.07 12.99; Al27 6.35 5.08 12.95; N113 5.00 2.05 15.72; H114 4.81 4.77 14.78; H115 4.88 1.06 15.90; H116 4.47 2.56 16.42"}, "notes_on_the_results": {"doubts": ["In the adsorbed complex the molecule is bonded to Al11, outside the named site. So a value that counts from or to that complex isn't this site's own."]}, "run_times": ["relaxations with the learned potential PET-MAD and D3(BJ) (112 atoms): 46 s on 8 vCPUs (AMD EPYC).", "search for the step's paths with the learned potential PET-MAD and D3(BJ) (116 atoms): 1,526 s on 16 vCPUs (Intel Xeon).", "r²SCAN+rVV10 relaxation in our DFT code, with the learned potential PET-MAD choosing the steps, 7 runs (112 to 116 atoms): 67 to 219 s each on 16 vCPUs (AMD EPYC, Intel Xeon).", "r²SCAN+rVV10 single point in our DFT code, with a search for lower electronic states, 10 runs (112 to 116 atoms): 79 to 193 s each on 16 vCPUs (AMD EPYC, AMD EPYC 9755, AMD EPYC 9R45, Intel Xeon).", "r²SCAN+rVV10 relaxation of a molecule in our DFT code, with the learned potential PET-MAD choosing the steps (4 atoms): 12 s on 8 vCPUs (AMD EPYC).", "r²SCAN+rVV10 single point of a molecule in our DFT code, with a search for lower electronic states (4 atoms): 13 s on 8 vCPUs (AMD EPYC).", "r²SCAN+rVV10 search for saddles and their ends in our DFT code, with the learned potential PET-MAD choosing the steps (116 atoms): 835 s on 16 vCPUs (Intel Xeon).", "search for the lowest product with the learned potential PET-MAD and D3(BJ) (116 atoms): 436 s on 16 vCPUs (AMD EPYC).", "rev-vdW-DF2 single point in our DFT code, with a search for lower electronic states, 2 runs (112 to 116 atoms): 93 to 96 s each on 16 vCPUs (Intel Xeon, Intel Xeon 6975P-C).", "RPBE single point in our DFT code, with a search for lower electronic states, 2 runs (112 to 116 atoms): 57 to 132 s each on 16 vCPUs (Intel Xeon).", "HSE06-D3(BJ) single point in our DFT code, with a search for lower electronic states (116 atoms): 29 s on one H100.", "ωB97M-V single point in our DFT code, with a search for lower electronic states (116 atoms): 54 s on one H100.", "rev-vdW-DF2 single point of a molecule in our DFT code, with a search for lower electronic states (4 atoms): 10 s on 8 vCPUs (AMD EPYC).", "RPBE single point of a molecule in our DFT code, with a search for lower electronic states (4 atoms): 6 s on 8 vCPUs (AMD EPYC).", "HSE06-D3(BJ) single point of a molecule in our DFT code, with a search for lower electronic states (4 atoms): 11 s on 8 vCPUs (AMD EPYC).", "ωB97M-V single point of a molecule in our DFT code, with a search for lower electronic states (4 atoms): 32 s on 8 vCPUs (AMD EPYC).", "HSE06-D3(BJ) single point in our DFT code, with a search for lower electronic states (112 atoms): 640 s on 16 vCPUs (AMD EPYC).", "ωB97M-V single point in our DFT code, with a search for lower electronic states (112 atoms): 4,596 s on 16 vCPUs (Intel Xeon).", "rev-vdW-DF2 single points on 3 structures in our DFT code, with a search for lower electronic states (116 atoms): 341 s on 16 vCPUs (Intel Xeon).", "RPBE single points on 3 structures in our DFT code, with a search for lower electronic states (116 atoms): 572 s on 16 vCPUs (Intel Xeon).", "HSE06-D3(BJ) single points on 3 structures in our DFT code, with a search for lower electronic states (116 atoms): 1,949 s on 16 vCPUs (Intel Xeon).", "ωB97M-V single points on 3 structures in our DFT code, with a search for lower electronic states (116 atoms): 13,481 s on 16 vCPUs (Intel Xeon).", "r²SCAN+rVV10 force constants by finite differences in our DFT code, 4 runs (112 to 116 atoms): 758 to 1,261 s each on 16 vCPUs (AMD EPYC, Intel Xeon, Intel Xeon 6975P-C).", "r²SCAN+rVV10 force constants by finite differences in our DFT code (4 atoms): 40 s on 8 vCPUs (AMD EPYC)."]}